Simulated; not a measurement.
{"formula": "La2Zn2O5", "space_group": "Pnma", "property": "refractive index and optical absorption", "method": {"name": "r²SCAN by independent particles, moved to HSE06's gap, without excitons, local fields, phonons or spin–orbit coupling", "program": "dft", "known_error": "In our tests on 54 crystals with direct gaps over 1.2 eV, it missed the refractive index measured below the gap by 3% on average, while Abbe numbers were about a quarter too high, and absorption near the edge was often only half the measured."}, "notes": ["r²SCAN misplaces the f levels of La, so the transitions from or to them are unreliable.", "The onsets share the error of HSE06's gap. In our tests on 31 oxides and halides of Zn, Cd, Ga, In, Ge, Sn or Sb, HSE06's gap was nearly always narrower than the measured one, by 0.55 eV on average.", "The remaining notes are on the crystal's structure and ground state.", "The gap of an oxide of Zn, Cd, In or tetravalent Sn in r²SCAN is often half the real one."], "structure": {"cell": {"a": 5.545, "b": 15.868, "c": 5.682}, "sites": [["La", "8d", 0.0288, 0.1133, 0.4882], ["Zn", "4a", 0, 0, 0], ["Zn", "4c", 0.0439, 0.25, 0.9487], ["O", "4c", 0.399, 0.25, 0.8775], ["O", "8d", 0.0353, 0.6415, 0.9189], ["O", "8d", 0.2143, 0.5174, 0.2878]], "relaxed_in": "r²SCAN", "starting_structure": "a calculated one from the Alexandria database"}, "values": {"refractive_index_at_long_wavelengths": 2.02, "electronic_permittivity": 4.07, "refractive_index_at_589_nm": 2.06, "refractive_index_at_589_nm_by_polarisation": {"along a": 2.04, "along b": 2.08, "along c": 2.06}, "birefringence_at_long_wavelengths": 0.033, "birefringence_at_589_nm": 0.036, "abbe_number": 36, "onset_of_direct_absorption_at_1_per_μm_eV": 4.99, "onset_above_band_gap_eV": 1.59, "onset_of_direct_absorption_at_10_per_μm_eV": 5.48, "direct_absorption_at_589_nm_per_μm": 0, "efficiency_of_an_ideal_solar_cell_0.5_μm_thick_by_direct_absorption_percent": 0.0}, "ground_state": {"method": "r²SCAN", "program": "dft", "energy_above_hull_meV_per_atom": 52, "magnetic_order": "none"}, "notes_on_the_results": {"notes": ["Every transition is moved up by 1.13 eV, which makes the least direct gap 3.40 eV, as in HSE06. That is also its band gap.", "The transition across r²SCAN's least direct gap, at Γ, is forbidden or nearly so: its Kane energy 2|p|²/m is under 0.01 eV. The first transition at that point whose mean Kane energy is 1 eV or more lies 1.64 eV higher.", "Direct absorption that is under 1 per μm, but can still matter in a thick piece, begins at the least direct gap of 3.40 eV.", "Some polarisation reaches 1 per μm at 4.88 eV, and at 5.15 eV all of them do, a spread of 0.27 eV. By axis, it is first reached at 4.97 eV along a, 5.15 eV along b and 4.88 eV along c.", "Up to 10 eV, the mean ε₂, smoothed, has a peak of 5.2 at 7.7 eV."]}, "run_times": {"this_property": ["HSE06 single point with band energies (36 atoms, 18 k-points, bands at 1 k-point): 28 s on 16 vCPUs (Intel Xeon 6975P-C).", "r²SCAN single point with independent-particle optics (36 atoms, 32 k-points, 203 empty bands): 9.6 min on 16 vCPUs (AMD EPYC).", "r²SCAN single point with independent-particle optics (36 atoms, 32 k-points, 1 k-point for the optics, 147 empty bands): 87 s on 4 vCPUs (AMD EPYC).", "Together these used 2.8 vCPU-hours."]}}